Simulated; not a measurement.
{"formula": "KSrBr3", "space_group": "R-3", "property": "band gap", "method": {"name": "HSE06, without phonons or spin–orbit coupling, but for the values that name the coupling", "program": "dft"}, "notes": ["The change that spin–orbit coupling makes to the gap is from HSE06 made self-consistent with it."], "caution": "The crystal's structure or ground state is in some doubt; see the notes after the results.", "values": {"band_gap_eV": 5.81, "gap_type": "direct", "valence_top_at": "Γ", "conduction_bottom_at": "Γ", "least_direct_gap_eV": 5.81, "band_gap_with_spin_orbit_eV": 5.66, "least_direct_gap_with_spin_orbit_eV": 5.66}, "structure": {"cell": {"a": 7.912, "c": 21.124}, "sites": [["K", "6c", 0, 0, 0.1412], ["Sr", "6c", 0, 0, 0.3447], ["Br", "18f", 0.0219, 0.3834, 0.9186]], "relaxed_in": "r²SCAN+rVV10", "starting_structure": "a calculated one, made by putting other elements into a structure from the Materials Project or the Crystallography Open Database and relaxing it with the learned potential PET-OMat"}, "ground_state": {"method": "r²SCAN+rVV10", "program": "dft", "energy_above_hull_meV_per_atom": 47, "band_gap_eV": 5.18, "magnetic_order": "none"}, "notes_on_the_results": {"notes": ["The remaining notes are on the crystal's structure and ground state.", "Another structure of this formula, one built by analogy with a form of KCaBr₃, in space group Cmcm, lies 24 meV per atom below the crystal."], "on_the_method": {"known_error": "In our tests on ten ionic halides to which it gave 4 to 6 eV, HSE06 was 1.1 to 2.6 eV narrower than the measured band gap."}}, "run_times": {"this_property": ["HSE06 single point with band energies (10 atoms, 16 k-points, bands at 2 k-points): 8 s on 16 vCPUs (AMD EPYC).", "r²SCAN+SOC single point with band energies (10 atoms, 16 k-points, with a search for the band edges over many further k-points): 6 s on 16 vCPUs (AMD EPYC).", "HSE06+SOC single point (10 atoms, 16 k-points): 27 s on 16 vCPUs (AMD EPYC).", "r²SCAN single point, 2 runs (10 atoms): 9 s (3×3×3 k-mesh) and 12 s (100 k-points) on 4 vCPUs (Intel Xeon).", "r²SCAN single point with band energies, 2 runs (10 atoms, 3×3×3 k-mesh): 9 s (bands at 4 k-points) and 19 s (bands at 52 k-points) on 4 vCPUs (Intel Xeon).", "Together these used 14 vCPU-minutes."]}}